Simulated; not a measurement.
{"formula": "Rh4SnSb3", "space_group": "Pm", "property": "plasma frequency and Fermi velocity", "method": {"name": "r²SCAN", "program": "The DFT code and BoltzTraP2 26.3.1", "known_error": "In our tests on 28 metals, its plasma frequencies missed the measured ones by 13% in the median and were mostly too high, most of all in the magnets Fe and FeSn, at 1.7 and 2.6 times the measured."}, "notes": ["BoltzTraP2 interpolated the bands from 364 irreducible k-points. The sums over the Fermi surface are at 300 K, without spin–orbit coupling. The plasma frequency is Drude's, unscreened. All electrons are taken to have one mean free path λ, which isn't calculated. Correlations that make electrons heavier are left out."], "values": {"plasma_frequency_eV": 3.11, "rms_fermi_velocity_1e5_m_per_s": 4.0, "resistivity_times_mean_free_path_1e-16_ohm_m2": 24.3, "lowest_plasma_frequency_eV": 2.6, "highest_plasma_frequency_eV": 3.89, "resistivity_times_mean_free_path_along_best_axis_1e-16_ohm_m2": 17.6, "resistivity_times_mean_free_path_along_worst_axis_1e-16_ohm_m2": 32.4}, "structure": {"cell": {"a": 5.902, "b": 3.901, "c": 6.434, "beta": 90.02}, "sites": [["Rh", "1a", 0, 0, 0], ["Rh", "1a", 0.4969, 0, 0.8961], ["Rh", "1b", 0.0129, 0.5, 0.3904], ["Rh", "1b", 0.5071, 0.5, 0.4949], ["Sn", "1a", 0.8061, 0, 0.6028], ["Sb", "1a", 0.3074, 0, 0.2866], ["Sb", "1b", 0.1973, 0.5, 0.7821], ["Sb", "1b", 0.7034, 0.5, 0.1042]], "relaxed_in": "r²SCAN", "starting_structure": "a calculated one from the Open Quantum Materials Database"}, "ground_state": {"method": "r²SCAN", "program": "dft", "energy_above_hull_meV_per_atom": 0, "magnetic_order": "none"}, "notes_on_the_results": {"notes": ["The plasma frequency is 3.89 eV along b, 2.68 at 2° from [101] and 2.60 at 7° from [10−1], with a root mean square of 3.11. On their own k-mesh, these sums have 0.43 states per eV and atom at the Fermi level.", "The resistivity times λ is 17.6 × 10⁻¹⁶ Ω m² along b, 27.7 at 2° from [101] and 32.4 at 7° from [10−1], with a harmonic mean of 24.3."]}, "run_times": {"this_property": ["r²SCAN single point with band energies, 3 runs (8 atoms, 288 k-points): from 15 s (bands at 144 k-points) to 21 s (bands at 320 k-points) on 16 vCPUs (AMD EPYC), summing to 54 s.", "BoltzTraP2, band interpolation and Boltzmann transport, 2 runs (8 atoms, 4 bands): 3 s (144 irreducible k-points) and 4 s (364 irreducible k-points) on 4 vCPUs (Intel Xeon).", "Together these used 15 vCPU-minutes."]}}